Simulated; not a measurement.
{"formula": "La3Pd3Si", "space_group": "C2/m", "property": "orbital make-up of the electronic states", "method": {"name": "r²SCAN, with Löwdin's projections of the states", "program": "our DFT code", "known_error": "In our tests on 61 crystals, our DFT code and VASP agreed within 0.05 eV on a centre and 1 point on a share nine times in ten, but another choice of orbitals often changes a share by 10 to 60% of itself, and typically moves a centre by 0.1 eV, or by 0.3 for an early metal's d and 0.7 for a metal's p."}, "notes": ["Our DFT code projects the states on free atoms' orbitals, made orthogonal by Löwdin's method, and our own script averages over energy, so counts and shares are approximate.", "A shell's centre is the mean energy of the middle 80% of its filled states, over all its element's atoms, and its marks are the means around their 10% and 90% points. Its count includes its share of the bonds, so a formally empty shell has one too.", "Energies are from the Fermi level, and states are counted down to −12 eV, or −17 for La 5d and Si 3p. A shell may have gaps between its marks, so its centre is a mean and needn't be a level. Weight in a distant band can pull a mark far out, and the centre too.", "Densities of states are of both spins, and are converged to about 5%, except beside narrow peaks and in dips. Those at the Fermi level are averaged over about 0.1 eV, so beside a steep edge they take in its tail.", "The rest of the states lies in shells that aren't named, such as most elements' outer s, or in no orbital, as between the atoms. Most metals' empty p shells aren't projected on, so their neighbours' counts and shares take in part of that weight.", "The d shell of La is wide enough to take in part of the neighbours' states, so its weight in the filled states and at the Fermi level can be too high.", "The f shell of La is empty in the free atom, so its count is mixed in from other states, and its weight in the filled states and at the Fermi level depends much on the projection."], "values": {"filled_shells": {"La 5d": {"electrons_per_atom": 2.1, "centre_eV": -2.11, "lower_mark_eV": -4.6, "upper_mark_eV": -0.3}, "La 4f": {"electrons_per_atom": 0.2, "centre_eV": -1.99, "lower_mark_eV": -4.0, "upper_mark_eV": -0.2}, "Pd 4d": {"electrons_per_atom": 9.2, "centre_eV": -3.45, "lower_mark_eV": -4.4, "upper_mark_eV": -2.4}, "Si 3p": {"electrons_per_atom": 2.9, "centre_eV": -2.79, "lower_mark_eV": -5.0, "upper_mark_eV": -0.4}}, "states_at_the_fermi_level_per_eV_per_atom": 0.67, "mean_states_per_eV_per_atom_in_ranges_from_the_fermi_level": {"−1.5 to 0 eV": 0.56, "−0.3 to 0 eV": 0.63, "0 to 0.3 eV": 0.87, "0 to 1.5 eV": 1.0}, "shares_at_the_fermi_level_percent": {"La 5d": 59, "Si 3p": 9, "Pd 4d": 9, "La 4f": 5, "the rest": 18}, "states_at_the_fermi_level_per_eV_per_atom_of_its_element": {"La 5d": 0.92, "La 4f": 0.086, "Pd 4d": 0.14, "Si 3p": 0.43}}, "structure": {"cell": {"a": 11.203, "b": 4.166, "c": 15.274, "beta": 108.52}, "sites": [["La", "4i", 0.0213, 0, 0.3858], ["La", "4i", 0.1007, 0, 0.9227], ["La", "4i", 0.2403, 0, 0.2322], ["Pd", "4i", 0.3147, 0, 0.4667], ["Pd", "4i", 0.3791, 0, 0.9255], ["Pd", "4i", 0.4665, 0, 0.7609], ["Si", "4i", 0.255, 0, 0.614]], "relaxed_in": "r²SCAN", "starting_structure": "a calculated one from the Alexandria database"}, "ground_state": {"method": "r²SCAN", "program": "our DFT code", "energy_above_hull_meV_per_atom": 59, "magnetic_order": "none"}, "notes_on_the_results": {"notes": ["Within 1.5 eV of the Fermi level the density of states, per eV and atom and averaged over about 0.1 eV, is highest (1.35) at +1.05 eV. Within 1.5 eV of the Fermi level it is lowest (0.38) at −1.00 eV."]}, "run_times": {"this_property": ["Our DFT code, r²SCAN single point with density of states (14 atoms, 9×9×9 k-mesh, 17×17×17 k-mesh for the density of states): 7.5 min on 16 vCPUs (Intel Xeon)."]}}